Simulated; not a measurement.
{"formula": "Lu2Ge2O7", "space_group": "P4_12_12", "property": "Seebeck coefficient against doping and temperature", "of": {"carriers": "holes"}, "method": {"name": "Boltzmann equation at a constant relaxation time, on HSE06's bands with spin–orbit coupling, as our own script fitted them to its levels and r²SCAN's", "program": "The DFT code and BoltzTraP2 26.3.1", "known_error": "In our only tests with gaps over 1 eV in r²SCAN, on three oxides and TiCoSb, whose gaps reach 2.2 eV, it fell short of all 14 measured coefficients, typically by a third."}, "notes": ["BoltzTraP2 interpolated the bands from 48 k-points that symmetry leaves distinct, and misses further points near the edges by about 3 meV.", "Each mass is that of one parabolic band with as many holes and the same conductivity or Seebeck coefficient.", "The values without an axis are for grains of all orientations side by side.", "While one sign of carrier conducts, the coefficient depends on how the relaxation time changes with energy, and not on its length. The second set of values has scattering in proportion to the density of states, which in doped crystals missed measurements by more, nearly always falling short, and sometimes had the wrong sign.", "Doping only moves the Fermi level in the static crystal's bands, which is crude at 10²¹ per cm³. Phonon drag and polarons are left out, and whether the crystal can be so doped or so heated isn't calculated.", "The remaining notes are on the crystal's structure and ground state.", "A real form can lie above another if it is made at high pressure or temperature. DFT can also misrank two forms, as r²SCAN puts rutile above anatase, and hcp Co above bcc.", "The gap in r²SCAN is typically 20 to 30% too narrow, by our tests."], "caution": "Some of these results are doubtful; see the notes after them.", "structure": {"cell": {"a": 6.726, "c": 12.235}, "sites": [["Lu", "8b", 0.1271, 0.3559, 0.1143], ["Ge", "8b", 0.101, 0.1496, 0.6322], ["O", "4a", 0.8045, 0.8045, 0], ["O", "8b", 0.0362, 0.0783, 0.871], ["O", "8b", 0.0646, 0.6624, 0.1793], ["O", "8b", 0.1429, 0.3216, 0.2938]], "relaxed_in": "r²SCAN", "starting_structure": "a calculated one from the Materials Project"}, "values": {"net_doping_per_cm3": [1e+18, 1e+19, 1e+20, 1e+21], "seebeck_coefficient_microvolt_per_K": {"300 K": [723, 524, 328, 148], "600 K": [817, 619, 421, 227], "900 K": [866, 668, 470, 273]}, "seebeck_coefficient_with_scattering_by_density_of_states_microvolt_per_K": {"300 K": [644, 446, 249, 66], "600 K": [750, 551, 354, 160], "900 K": [808, 610, 411, 215]}, "seebeck_coefficient_by_axis_microvolt_per_K": {"a": {"300 K": [748, 550, 354, 175], "600 K": [851, 653, 455, 261], "900 K": [895, 697, 498, 302]}, "c": {"300 K": [710, 512, 316, 134], "600 K": [793, 594, 396, 200], "900 K": [839, 641, 442, 245]}}, "conductivity_over_relaxation_time_1e18_per_ohm_m_s": {"300 K": [0.0034, 0.034, 0.33, 2.6], "600 K": [0.0016, 0.016, 0.15, 1.4], "900 K": [0.00099, 0.0099, 0.098, 0.92]}, "conductivity_over_relaxation_time_by_axis_1e18_per_ohm_m_s": {"a": {"300 K": [0.0017, 0.017, 0.16, 1.4], "600 K": [0.00097, 0.0097, 0.096, 0.9], "900 K": [0.00072, 0.0071, 0.071, 0.69]}, "c": {"300 K": [0.007, 0.07, 0.67, 4.9], "600 K": [0.0027, 0.027, 0.27, 2.3], "900 K": [0.0015, 0.015, 0.15, 1.4]}}, "fermi_level_below_the_valence_band_top_eV": {"300 K": [-0.16, -0.1, -0.04, 0.02], "600 K": [-0.4, -0.28, -0.16, -0.04], "900 K": [-0.66, -0.48, -0.3, -0.12]}, "conductivity_mass_in_electron_masses": {"300 K": [8.2, 8.2, 8.5, 11], "600 K": [18, 18, 18, 20], "900 K": [29, 29, 29, 31]}, "seebeck_mass_in_electron_masses": {"300 K": [5.9, 5.9, 5.9, 6.0], "600 K": [6.1, 6.1, 6.1, 6.0], "900 K": [6.0, 6.0, 6.0, 5.9]}, "highest_power_factor_over_relaxation_time_1e10_W_per_m_K2_s": {"300 K": 5.9, "600 K": 7.1, "900 K": 6.9}, "doping_at_that_power_factor_per_cm3": {"300 K": 7e+20, "600 K": 1e+21, "900 K": 1e+21}, "seebeck_coefficient_at_that_power_factor_microvolt_per_K": {"300 K": 179, "600 K": 227, "900 K": 273}, "gap_of_these_bands_eV": 5.64}, "ground_state": {"method": "r²SCAN", "program": "dft", "energy_above_hull_meV_per_atom": 18, "magnetic_order": "none"}, "notes_on_the_results": {"notes": ["The holes are so heavy that they may hop rather than move in bands, which the calculation assumes.", "The bands are r²SCAN's, corrected by a fit to HSE06's own levels at 46 k-points. Near the edges the fit misses a point that is left out of it by about 11 meV, on average.", "The bands have a gap of 5.64 eV, against a gap of 4.29 eV in r²SCAN with spin–orbit coupling.", "Within 0.3 eV of their top, the valence bands have maxima at Γ (one valley), at a point near k = (0.23, 0.23, 0) (one valley, in one spin–orbit branch, 0.06 eV lower), at a point near k = (0.3, 0.3, 0) (one valley, in one spin–orbit branch, 0.07 eV lower), at Γ (one valley, in one spin–orbit branch, 0.08 eV lower) and further off at other points. Here k is in the reciprocal axes of the conventional cell. Near the valence band's top the fit misses one of HSE06's own levels by 142 meV, so a valley there may be only the fit's, and the holes' masses and coefficients may be well off. Valleys with a barrier of under 15 meV between them count as one. Where the coupling parts the spins, a valley that is named for a point may lie beside it.", "The highest power factor is sought among the dopings of 10¹⁷ to 10²¹ per cm³ that give the coefficient the carriers' own sign, and leave the Fermi level within 0.5 eV of the gap. At 600 and 900 K it is still rising at one of those limits.", "The remaining notes are on the crystal's structure and ground state.", "The crystal lies 18 meV per atom above another structure of this formula, one built by analogy with a form of Ho₂Ge₂O₇, in space group Fd-3m."]}, "run_times": {"this_property": ["r²SCAN+SOC single point with band energies, 6 runs (44 atoms, 16 k-points): from 56 s (bands at 4 k-points) to 1.8 min (bands at 21 k-points) on 16 vCPUs (AMD EPYC), summing to 8.3 min.", "Gaussian-process model of a hybrid's correction to the bands, 4 runs: 1 to 2 s each on 4 vCPUs (AMD EPYC), summing to 6 s.", "HSE06+SOC single point with band energies, 7 runs (44 atoms, 8 k-points, bands at 6 k-points, light settings): 20 to 28 min each on 8 vCPUs (AMD EPYC), summing to 2.7 h.", "BoltzTraP2, band interpolation and Boltzmann transport (44 atoms, 112 bands, 48 irreducible k-points): 13 s on 4 vCPUs (AMD EPYC).", "BoltzTraP2, band interpolation and search for valleys (44 atoms, 112 bands, 48 irreducible k-points): 3 s on 4 vCPUs (AMD EPYC).", "Together these used 24 vCPU-hours."]}}